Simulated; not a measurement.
{"material": "amorphous SiO₂/largely crystalline HfO₂ with an oxide layer of 75% Sr and 25% Sn", "family": "dipole layers between amorphous silica and largely crystalline hafnia", "design": {"dopant": "Sr", "codopant": "Sn", "share": 25}, "added_cations_1e14_per_cm2": {"Sn": 1.81, "Sr": 5.44}, "method": "Learned potentials made this structure. NEP89 quenched the two films, and PET-MAD relaxed them, and then, with every mass set to 25 u, melted the middle of the stack at 5000 K, held it at 3200 K for 4.5 ps, cooled it to 1400 K in 9 ps and then to 100 K, and relaxed it. r²SCAN at 500 eV (PAW, Γ point, dipole correction) then relaxed it for up to 12 steps, towards 0.12 eV/Å. Atoms tagged 0 stayed where the potentials put them, and those tagged 2 moved as one body. The undoped stacks' and crystalline oxides' values were calculated beforehand in the DFT code, with the same PAW files. A threshold shift is the vacuum step of a blank, which is the same stack with a layer of HfO₂, less this stack's.", "check_against_measurements": "This method missed its check: for six elements, differences between mean shifts were 0.32 V off, where 0.25 was allowed and predicting no change gives 0.44. That supports a large change's direction, and not its size. The other quantities are unchecked. No measured shift was compared for Sn. Measured with Sr alone, in other stacks: the most negative of five caps of unknown dose (Kirsch et al., Applied Physics Letters, 2008), whose shifts were 0.25 to 0.6 V in size (Sivasubramani et al., VLSI Symposium 2007).", "limits": "There is no silicon channel, gate metal or fixed charge, and the layer was put at the interface by hand. The potentials have no explicit long-range electrostatics. PET-MAD's energies favour large dipoles more than r²SCAN's do, so it probably exaggerates differences between layers. The slab's free faces can set its gap. The melt's height is fixed by an assumed volume for each oxide, which the added thickness mostly repeats.", "note": "This is one small glass. Its step scatters from glass to glass by 0.6 to 1.2 V, depending on the layer, so only the mean of many is a prediction. A state's shares are as the DFT code divides it among the atoms, and another division would give other shares.", "zero_of_the_shifts": "The blank only adds HfO₂ to HfO₂, which should shift nothing, yet its vacuum step lies 0.26 ± 0.05 V from that of the stack with no layer, for an unknown cause. So the zero of these shifts is unsure by about that much, and those from the blank were mostly more negative than the measured ones.", "threshold_shift_of_all_cells_V": {"mean": -0.89, "standard_error": 0.088, "cells": 121, "mean_from_the_stack_with_no_layer": -0.623}, "r2SCAN": {"vacuum_step_hafnia_less_silica_eV": -1.263, "slab_gap_eV": 3.43, "highest_filled_state_shares": {"Si": 0.04, "O": 0.95, "Hf": 0.0, "Sr": 0.01, "Sn": 0.0}, "lowest_empty_state_shares": {"Si": 0.02, "O": 0.58, "Hf": 0.04, "Sr": 0.06, "Sn": 0.31}, "threshold_shift_V": -0.829, "largest_force_left_eV_per_angstrom": 0.217, "dopants": {"Sn": {"effective_coordination_number": 4.38, "oxygen_bond_angstrom": 2.0, "share_of_its_oxygens_on_Si": 0.33, "share_of_its_oxygens_on_Hf": 0.56}, "Sr": {"effective_coordination_number": 5.44, "oxygen_bond_angstrom": 2.538, "share_of_its_oxygens_on_Si": 0.74, "share_of_its_oxygens_on_Hf": 0.26}}, "Si_O_Si_bridges": 42, "oxygens_on_one_Si": 12, "O_O_bonds": 0}, "structure_from_the_learned_potentials": {"cell_angstrom": [10.5, 10.5, 29.0], "elements": "Si O Si Si Si O O O O Si O O Si O O O O O Si O O Si O O Si Si O Si O Si O O O O Si O O Si O Si O O O Si Si O Si Si Si O Si O O O Si O O O O O O O O Si O O O O O Si O O O Hf Hf Hf Hf Hf Hf O Hf O Hf O O O O O Hf Hf O O O O Hf O O O Hf O O O O O Hf O O O O Hf Hf Hf Hf O O O O O O O O Hf O Hf O O O Hf O O O O Hf O O O O Hf O Hf O O Hf O Sr O O O O Sr O Sr Sr Sr Sn O O O Sr O Sn O", "tags": "111101100011101111100011001001100010010001111001001111000110010000110111121221211111212122211222211112121211212212112211112112211122112222221222111111111111111111", "positions_angstrom": [[9.467, 8.815, 11.985], [8.81, 10.273, 11.975], [2.105, 3.984, 13.059], [2.588, 7.847, 9.384], [8.864, 7.868, 6.362], [9.846, 2.117, 11.881], [0.839, 4.234, 11.95], [5.533, 2.681, 6.699], [7.373, 4.471, 6.059], [2.384, 2.802, 8.915], [5.271, 9.277, 13.025], [9.271, 4.043, 10.307], [4.955, 4.912, 11.962], [10.433, 10.126, 8.59], [3.314, 9.336, 9.267], [8.759, 1.274, 9.741], [9.508, 8.037, 10.515], [3.225, 1.631, 9.658], [8.15, 7.653, 9.5], [9.747, 3.645, 5.41], [7.304, 3.575, 8.503], [9.928, 2.061, 5.79], [3.426, 4.39, 12.228], [2.507, 8.442, 14.443], [4.35, 5.27, 8.819], [6.373, 3.944, 7.21], [2.302, 7.489, 10.888], [0.784, 9.171, 7.578], [3.167, 4.187, 8.7], [1.748, 9.659, 13.569], [2.912, 10.44, 12.762], [6.188, 0.344, 5.68], [8.029, 0.079, 7.526], [1.421, 7.861, 8.264], [0.024, 3.282, 10.936], [2.064, 2.247, 7.452], [4.922, 0.519, 8.033], [6.373, 2.294, 12.927], [10.311, 8.581, 6.441], [8.949, 4.845, 6.192], [3.718, 6.763, 8.899], [0.588, 9.063, 12.539], [8.906, 7.867, 13.127], [8.468, 4.624, 9.041], [4.072, 0.273, 9.402], [1.906, 10.106, 6.895], [2.13, 1.106, 6.318], [8.586, 1.2, 11.313], [5.07, 1.144, 6.533], [5.334, 5.141, 7.551], [4.526, 0.041, 12.459], [1.733, 5.151, 14.124], [4.822, 0.093, 10.84], [7.932, 6.024, 9.63], [7.746, 10.481, 5.92], [3.649, 1.097, 5.735], [9.071, 6.394, 5.687], [5.067, 5.072, 10.296], [5.962, 3.792, 12.551], [9.815, 1.931, 7.42], [0.899, 1.515, 5.32], [4.986, 1.441, 13.177], [9.45, 4.824, 7.749], [9.256, 0.728, 8.358], [8.181, 7.773, 7.847], [7.981, 8.925, 5.48], [0.988, 0.043, 14.669], [7.124, 1.742, 11.601], [8.751, 1.072, 5.203], [3.061, 7.942, 15.949], [7.002, 8.53, 10.075], [1.015, 2.871, 9.758], [7.068, 8.597, 18.058], [6.966, 9.142, 23.368], [5.354, 7.362, 18.22], [8.716, 6.558, 22.269], [5.213, 1.306, 22.266], [3.5, 4.92, 19.68], [5.213, 6.556, 22.27], [4.988, 9.011, 19.384], [6.939, 4.792, 19.684], [10.352, 3.485, 18.243], [8.732, 2.271, 18.465], [5.326, 6.307, 20.079], [1.712, 10.437, 23.737], [7.019, 6.125, 18.094], [10.468, 5.15, 21.79], [1.636, 6.314, 20.14], [10.465, 9.145, 23.369], [1.713, 6.556, 22.273], [10.461, 10.399, 21.785], [0.076, 0.979, 18.189], [1.965, 2.528, 13.601], [3.462, 10.394, 21.782], [10.465, 3.893, 23.371], [6.965, 2.42, 21.979], [1.712, 2.743, 23.794], [1.733, 3.798, 19.894], [8.696, 7.461, 18.537], [6.943, 3.343, 18.206], [8.75, 6.278, 20.132], [8.716, 7.994, 23.796], [6.987, 0.806, 18.098], [5.213, 10.435, 23.739], [6.921, 10.035, 19.604], [10.465, 7.675, 21.978], [7.669, 9.744, 15.342], [5.187, 3.758, 19.951], [8.712, 10.436, 23.743], [3.371, 10.29, 19.613], [8.715, 1.307, 22.268], [3.465, 9.143, 23.367], [10.452, 10.138, 19.626], [1.714, 7.996, 23.797], [1.94, 6.775, 16.343], [0.012, 6.097, 18.095], [6.966, 10.393, 21.783], [3.463, 7.669, 21.981], [5.179, 0.999, 20.046], [9.761, 6.199, 15.37], [7.398, 2.1, 14.141], [5.168, 2.308, 18.376], [10.464, 2.427, 21.976], [1.648, 2.443, 18.389], [8.699, 0.967, 20.09], [6.965, 7.669, 21.98], [8.711, 5.185, 23.74], [1.618, 7.473, 18.403], [8.702, 8.958, 19.92], [1.751, 9.037, 19.729], [5.214, 2.743, 23.793], [3.46, 5.142, 21.787], [10.434, 4.846, 19.737], [3.485, 6.467, 18.368], [6.962, 5.143, 21.785], [3.463, 2.42, 21.979], [5.212, 5.184, 23.743], [3.463, 3.891, 23.37], [8.716, 2.744, 23.796], [1.711, 1.308, 22.265], [3.514, 3.542, 18.106], [5.214, 7.994, 23.793], [6.964, 3.891, 23.368], [1.714, 5.186, 23.75], [5.043, 7.906, 10.989], [8.678, 3.754, 20.021], [4.648, 7.578, 16.108], [10.32, 8.63, 17.987], [5.323, 6.281, 12.665], [6.53, 7.754, 14.272], [5.349, 1.84, 16.322], [3.173, 1.545, 15.375], [0.717, 6.595, 12.422], [10.158, 2.086, 14.522], [7.108, 1.018, 15.911], [1.722, 1.082, 20.142], [2.715, 8.913, 17.213], [8.754, 1.976, 16.447], [9.845, 8.719, 15.435], [3.295, 1.049, 18.053], [0.768, 5.157, 15.985], [1.419, 3.279, 16.312]]}, "structure_after_r2SCAN": {"cell_angstrom": [10.5, 10.5, 29.0], "elements": "Si O Si Si Si O O O O Si O O Si O O O O O Si O O Si O O Si Si O Si O Si O O O O Si O O Si O Si O O O Si Si O Si Si Si O Si O O O Si O O O O O O O O Si O O O O O Si O O O Hf Hf Hf Hf Hf Hf O Hf O Hf O O O O O Hf Hf O O O O Hf O O O Hf O O O O O Hf O O O O Hf Hf Hf Hf O O O O O O O O Hf O Hf O O O Hf O O O O Hf O O O O Hf O Hf O O Hf O Sr O O O O Sr O Sr Sr Sr Sn O O O Sr O Sn O", "tags": "111101100011101111100011001001100010010001111001001111000110010000110111121221211111212122211222211112121211212212112211112112211122112222221222111111111111111111", "positions_angstrom": [[9.357, 8.821, 11.92], [8.711, 10.289, 11.902], [2.214, 3.896, 12.966], [2.578, 7.837, 9.383], [8.864, 7.868, 6.362], [9.789, 2.15, 11.872], [0.849, 4.222, 12.0], [5.533, 2.681, 6.699], [7.373, 4.471, 6.059], [2.384, 2.802, 8.915], [5.139, 9.324, 13.054], [9.302, 4.108, 10.307], [4.939, 4.872, 11.913], [10.433, 10.126, 8.59], [3.293, 9.33, 9.265], [8.775, 1.328, 9.717], [9.389, 8.015, 10.482], [3.217, 1.621, 9.65], [8.061, 7.631, 9.479], [9.747, 3.645, 5.41], [7.304, 3.575, 8.503], [9.928, 2.061, 5.79], [3.478, 4.122, 11.984], [2.294, 8.408, 14.236], [4.35, 5.27, 8.819], [6.373, 3.944, 7.21], [2.285, 7.468, 10.884], [0.784, 9.171, 7.578], [3.167, 4.187, 8.7], [1.597, 9.688, 13.39], [2.806, 10.47, 12.654], [6.188, 0.344, 5.68], [8.029, 0.079, 7.526], [1.421, 7.861, 8.264], [0.023, 3.308, 10.949], [2.064, 2.247, 7.452], [4.922, 0.519, 8.033], [6.314, 2.301, 12.845], [10.311, 8.581, 6.441], [8.949, 4.845, 6.192], [3.718, 6.763, 8.899], [0.487, 9.075, 12.346], [8.79, 7.955, 13.128], [8.461, 4.628, 9.036], [4.058, 0.262, 9.386], [1.906, 10.106, 6.895], [2.13, 1.106, 6.318], [8.535, 1.234, 11.278], [5.07, 1.144, 6.533], [5.334, 5.141, 7.551], [4.432, 0.079, 12.413], [2.173, 5.154, 14.005], [4.809, 0.072, 10.818], [7.853, 6.005, 9.597], [7.746, 10.481, 5.92], [3.649, 1.097, 5.735], [9.071, 6.394, 5.687], [5.115, 5.099, 10.268], [6.018, 3.841, 12.542], [9.815, 1.931, 7.42], [0.899, 1.515, 5.32], [4.899, 1.496, 13.073], [9.45, 4.824, 7.749], [9.256, 0.728, 8.358], [8.181, 7.773, 7.847], [7.981, 8.925, 5.48], [0.797, 0.041, 14.486], [7.062, 1.779, 11.504], [8.751, 1.072, 5.203], [2.851, 8.077, 15.788], [6.892, 8.499, 10.026], [1.027, 2.886, 9.784], [6.806, 9.062, 18.094], [6.744, 9.58, 23.294], [5.137, 7.799, 18.18], [8.494, 6.996, 22.195], [4.991, 1.745, 22.192], [3.29, 5.352, 19.601], [4.992, 6.994, 22.196], [4.715, 9.46, 19.31], [6.739, 5.231, 19.587], [10.219, 4.01, 18.038], [8.565, 2.728, 18.33], [5.13, 6.742, 20.002], [1.49, 10.875, 23.663], [6.815, 6.585, 18.003], [10.247, 5.588, 21.716], [1.38, 6.77, 20.042], [10.243, 9.583, 23.295], [1.492, 6.995, 22.199], [10.239, 10.837, 21.711], [-0.138, 1.463, 18.141], [1.939, 2.505, 13.618], [3.24, 10.832, 21.708], [10.243, 4.331, 23.297], [6.743, 2.858, 21.905], [1.49, 3.181, 23.72], [1.519, 4.254, 19.802], [8.461, 7.965, 18.55], [6.732, 3.788, 18.088], [8.48, 6.71, 20.092], [8.494, 8.432, 23.722], [6.842, 1.239, 18.045], [4.992, 10.873, 23.665], [6.705, 10.508, 19.571], [10.243, 8.113, 21.904], [7.589, 9.862, 15.433], [4.98, 4.196, 19.844], [8.49, 10.874, 23.669], [3.175, 10.744, 19.61], [8.494, 1.745, 22.194], [3.243, 9.581, 23.293], [10.239, 10.594, 19.55], [1.492, 8.435, 23.723], [1.82, 6.86, 16.294], [-0.342, 6.684, 18.07], [6.744, 10.831, 21.709], [3.242, 8.107, 21.907], [4.995, 1.462, 19.965], [10.022, 6.026, 14.868], [7.331, 2.023, 14.044], [4.983, 2.736, 18.247], [10.242, 2.865, 21.902], [1.464, 2.853, 18.328], [8.491, 1.44, 20.005], [6.743, 8.108, 21.906], [8.489, 5.623, 23.666], [1.351, 7.897, 18.289], [8.495, 9.432, 19.93], [1.573, 9.49, 19.541], [4.992, 3.181, 23.719], [3.238, 5.58, 21.713], [10.219, 5.327, 19.617], [3.256, 6.96, 18.355], [6.74, 5.582, 21.711], [3.241, 2.858, 21.905], [4.99, 5.622, 23.669], [3.241, 4.329, 23.296], [8.494, 3.182, 23.722], [1.49, 1.747, 22.191], [3.316, 3.997, 18.005], [4.993, 8.432, 23.719], [6.742, 4.329, 23.294], [1.492, 5.624, 23.676], [4.963, 7.893, 11.02], [8.502, 4.201, 19.864], [4.447, 7.846, 16.044], [10.068, 9.152, 17.933], [5.131, 6.245, 12.69], [6.381, 7.81, 14.28], [5.192, 2.022, 16.241], [2.998, 1.35, 15.449], [0.719, 6.598, 12.498], [10.042, 2.162, 14.474], [6.982, 1.177, 15.898], [1.502, 1.521, 20.078], [2.338, 9.199, 16.834], [8.55, 2.315, 16.345], [9.765, 8.75, 15.348], [3.103, 1.44, 17.999], [1.005, 5.128, 15.669], [1.358, 3.259, 16.205]]}, "run_times": ["melt and quench of 2 cells with the learned potential PET-MAD, 64 runs (162 atoms): 2,131 to 4,715 s each on 4 vCPUs (AMD EPYC, Intel Xeon).", "r²SCAN relaxation, 127 runs (162 atoms): 116 to 2,075 s each on 16 vCPUs (AMD EPYC, Intel Xeon).", "HSE06 single point, 3 runs (162 atoms): 518 to 958 s each on 16 vCPUs (AMD EPYC)."]}